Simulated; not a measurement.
{"formula": "Mg2TaN3", "space_group": "C2/m", "property": "spin–orbit splittings at the band edges", "method": {"name": "r²SCAN with spin–orbit coupling", "program": "dft", "known_error": "In our tests on 11 semiconductors with no atom heavier than tellurium, r²SCAN's split-off energies were typically 5% under the measured ones (in Carrier and Wei, arXiv:cond-mat/0403409), while its gaps are usually too narrow, and its spin splittings have had only one test against measurement (Sakano et al., arXiv:1205.3005)."}, "notes": ["The bands, and so the gap, were made self-consistent with spin–orbit coupling, with no atom moved.", "The crystal has an inversion, which with time reversal keeps every level twofold, so no band's spins are split.", "Coordinates of k are in the reciprocal axes of the conventional cell.", "The remaining notes are on the crystal's structure and ground state.", "The gap in r²SCAN is typically 20 to 30% too narrow, by our tests."], "values": {"r²SCAN_gap_without_the_coupling_eV": 1.54, "r²SCAN_gap_with_the_coupling_eV": 1.51, "valence_top_at": "Γ", "conduction_bottom_at": "zone-boundary point k = (0, 1, 0)", "valence_spin_splitting_meV": 0, "valence_spin_splitting_coefficient_α_eV_Å": 0, "conduction_spin_splitting_meV": 0, "conduction_spin_splitting_coefficient_α_eV_Å": 0}, "structure": {"cell": {"a": 5.35, "b": 9.251, "c": 5.352, "beta": 109.66}, "sites": [["Mg", "2a", 0, 0, 0], ["Mg", "2d", 0, 0.5, 0.5], ["Mg", "4g", 0, 0.3372, 0], ["Ta", "4h", 0, 0.168, 0.5], ["N", "4i", 0.2309, 0, 0.7377], ["N", "8j", 0.2478, 0.1742, 0.2672]], "relaxed_in": "r²SCAN", "starting_structure": "a guess, made by putting other elements into another crystal's structure, and relaxing or resizing it with learned potentials"}, "ground_state": {"method": "r²SCAN", "program": "dft", "energy_above_hull_meV_per_atom": 0, "magnetic_order": "none"}, "notes_on_the_results": {"notes": ["Without the coupling, the valence edge at Γ has three levels within 178 meV. With it, the second pair of levels there lies 76 meV lower than the first, and the third 227 meV lower. The closest fit to one threefold level has a split-off energy of 112 meV. That doesn't count as a value, since the fit misses one of the levels by 12 meV.", "Without the coupling, the conduction edge isn't a threefold level that lies clear of the other bands, so it gets no split-off energy."]}, "run_times": {"this_property": ["r²SCAN+SOC single point with band energies (12 atoms, 84 k-points, with a search for the band edges): 38 s on 16 vCPUs (AMD EPYC)."]}}